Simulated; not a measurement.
{"formula": "CsAgBrF", "space_group": "P6_3mc", "property": "spin–orbit splittings at the band edges", "method": {"name": "r²SCAN with spin–orbit coupling", "program": "dft", "known_error": "In our tests on 11 semiconductors with no atom heavier than tellurium, r²SCAN's split-off energies were typically 5% under the measured ones (in Carrier and Wei, arXiv:cond-mat/0403409), while its gaps are usually too narrow, and its spin splittings have had only one test against measurement (Sakano et al., arXiv:1205.3005)."}, "notes": ["The bands, and so the gap, were made self-consistent with spin–orbit coupling, with no atom moved.", "The remaining notes are on the crystal's structure and ground state.", "r²SCAN+rVV10 puts Cu's and Ag's filled d levels too high, so such a compound's gap is typically 1 to 2 eV too narrow, and can close."], "structure": {"cell": {"a": 4.55, "c": 13.113}, "sites": [["Cs", "2b", "1/3", "2/3", 0], ["Ag", "2a", 0, 0, 0.2416], ["Br", "2b", "1/3", "2/3", 0.2952], ["F", "2a", 0, 0, 0.0704]], "relaxed_in": "r²SCAN+rVV10", "starting_structure": "a calculated one from the Alexandria database"}, "values": {"r²SCAN_gap_without_the_coupling_eV": 2.45, "r²SCAN_gap_with_the_coupling_eV": 2.42, "valence_top_at": "Γ", "conduction_bottom_at": "Γ", "valence_spin_splitting_meV": 0, "valence_spin_splitting_coefficient_α_eV_Å": 0.09, "conduction_spin_splitting_meV": 0, "conduction_spin_splitting_coefficient_α_eV_Å": 0.09}, "ground_state": {"method": "r²SCAN+rVV10", "program": "dft", "energy_above_hull_meV_per_atom": 44, "magnetic_order": "none"}, "notes_on_the_results": {"notes": ["Without the coupling, neither edge is a threefold level that lies clear of the other bands, so no split-off energy is given.", "Spins at the valence edge: the band's two branches lie within 1 meV of each other. Near Γ they part by 2αk, with a linear coefficient α of 0.09 eV Å across [0 0 1] and next to nothing along it. The two branches carry next to no spin.", "Spins at the conduction edge: the band's two branches lie within 1 meV of each other. Near Γ they part by 2αk, with a linear coefficient α of 0.09 eV Å across [0 0 1] and next to nothing along it. The spins circle round the point at right angles to k, in Rashba's pattern. Their component along any one axis makes up at most 50% of their squared length, with each direction of k weighted by its splitting squared. Rashba's pattern makes up 100% of the spins' squared length, with the same weights."]}, "run_times": {"this_property": ["r²SCAN single point, 2 runs (8 atoms): 6 s (50 k-points) and 17 s (192 k-points) on 4 vCPUs (Intel Xeon).", "r²SCAN single point with band energies, 2 runs (8 atoms, 50 k-points): 14 s (bands at 3 k-points) and 16 s (bands at 45 k-points) on 4 vCPUs (Intel Xeon).", "r²SCAN+SOC single point with band energies (8 atoms, 50 k-points, with a search for the band edges over many further k-points): 22 s on 16 vCPUs (Intel Xeon).", "Together these used 9.4 vCPU-minutes."]}}